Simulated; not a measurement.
{"formula": "YCu9Si2", "space_group": "I4_1/amd", "property": "electric field gradients and quadrupole couplings", "method": {"name": "r²SCAN", "program": "dft", "known_error": "In our tests on 74 crystals, 83 quadrupole couplings of various elements lay typically 10% from the measured ones, and within 25% four times in five, though small ones can be far off."}, "notes": ["The gradients are for atoms at rest. Vzz is the tensor's principal value of largest size. A coupling is the size of eQVzz/h, for the isotope's tabulated quadrupole moment Q (Stone, IAEA, INDC(NDS)-0833, 2021). A site's number counts its element's sites in the structure's order."], "caution": "Some of these results are doubtful; see the notes after them.", "structure": {"origin_choice": 2, "cell": {"a": 9.92, "c": 6.385}, "sites": [["Y", "4a", 0, 0.75, 0.125], ["Cu", "4b", 0, 0.25, 0.375], ["Cu", "32i", 0.1226, 0.0445, 0.1861], ["Si", "8d", 0, 0, 0.5]], "relaxed_in": "r²SCAN", "starting_structure": "a calculated one from the Alexandria database"}, "values": {"sites": {"Y": {"Vzz_1e21_V_per_m2": 1.11, "asymmetry": 0.0}, "Cu1": {"Vzz_1e21_V_per_m2": 0.38, "asymmetry": 0.0, "Vzz_axis": "along c", "isotope": "63Cu", "quadrupole_coupling_size_MHz": 2.04, "highest_NQR_line_MHz": 1.02}, "Cu2": {"Vzz_1e21_V_per_m2": -0.98, "asymmetry": 0.76, "Vzz_axis": "at 33° to its shortest bond (to Si)", "isotope": "63Cu", "quadrupole_coupling_size_MHz": 5.19, "highest_NQR_line_MHz": 2.83}, "Si": {"Vzz_1e21_V_per_m2": 2.76, "asymmetry": 0.01}}}, "ground_state": {"method": "r²SCAN", "program": "dft", "energy_above_hull_meV_per_atom": 41, "magnetic_order": "none"}, "notes_on_the_results": {"notes": ["By Löwdin's projections, Cu1's d orbitals hold 9.73 electrons, and dxy + dx²−y² − (dxz + dyz)/2 − dz² is −0.04, with z along the axis of Vzz; Cu2's d orbitals hold 9.74 electrons, and dxy + dx²−y² − (dxz + dyz)/2 − dz² is +0.01, with z along the axis of Vzz. These counts move charge from anions to cations, so they compare only between sites with like neighbours, and to about 0.03 electron. A positive imbalance makes Vzz more positive, but uneven p orbitals, which aren't counted, often outweigh it.", "At Y and Si, a coarser mesh of k-points may change the gradient by up to a quarter, or by 0.04 × 10²¹ V/m² where it is small."]}, "run_times": {"this_property": ["r²SCAN single point with electric field gradients, 2 runs (24 atoms): 36 s (320 k-points) and 41 s (640 k-points) on 16 vCPUs (Intel Xeon).", "r²SCAN single point (24 atoms, 320 k-points): 47 s on 16 vCPUs (Intel Xeon).", "Together these used 33 vCPU-minutes."]}}